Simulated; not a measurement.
{"fragment": "CH2N", "formula": "CH2N", "face": "β-Mo₂N(001)", "about": "Part of a network of reactions for the thermal atomic layer deposition of Mo2N on itself. The slab was cut from the crystal at rev-vdW-DF2's lattice (a = 4.244, c = 7.987 Å), and is 10.3 Å thick, with its lowest 67% of atoms held and Mo and N outermost. In rev-vdW-DF2 it had the lowest surface energy of 12 endings with the film's own formula, of 8 low-index faces that aren't polar, each in its smallest cell. In rev-vdW-DF2's tests of this slab with Cl, CO and an adatom, a finer k-mesh than the energies' moved an energy of adsorption by up to 0.03 eV (1.3%), a wider cell (where the site was the same) by 0.01 eV (0.4%), and more held layers by 0.01 eV (0.6%), where the percentages are of those energies' mean size. In rev-vdW-DF2 3.5% of the bulk crystal's phonon modes are imaginary, down to 125i cm⁻¹, so it may distort, though this slab didn't. By that functional's static energies this ending would take up more N wherever the film is stable, so a lone fragment here binds to a face that would probably be partly covered. Vibrations are taken on a rigid slab, so by the reduced mass the stretch of a bond to one of its N, other than H's, can be a quarter or more too low. The film is taken to be this form of the crystal, though it may grow in another, or be amorphous.", "method": "Plane-wave PAW DFT. rev-vdW-DF2 made the structures and vibrations, from starts that learned potentials proposed, and r²SCAN+rVV10, optB88-vdW and RPBE are single points on those structures. optB88-vdW is close kin to rev-vdW-DF2, so their agreement shows little, and RPBE has no dispersion, so it binds large fragments too weakly. A star marks what is adsorbed. Each fragment is alone in its cell on a clean face, where a film that grows is crowded and rough. Energies are electronic, with no zero-point energy unless they say so. The slab is Mo72N36, with its lowest 72 atoms held, in a cell of 1.08 nm² by 25 Å, with a dipole correction. Its k-mesh is 2×2 shifted for structures and 3×3 shifted for energies, which are extrapolated from a Gaussian smearing of 0.2 eV. Each energy had a search for lower electronic states. rev-vdW-DF2's also tested for a magnet, and the other methods have spin only where it found one. Free molecules and solids were relaxed in rev-vdW-DF2 too, in cells and meshes of their own, and each method has one cutoff for them and the slab. Atoms count as bonded within 1.22 times the sum of their covalent radii plus 0.1 Å, and hollows of different stacking aren't told apart. Wavenumbers are with the slab held still, so by the reduced mass the stretch of a bond to one of its atoms is too low, by up to about half where that atom is much the lighter.", "search": "The learned potential PET-MAD relaxed 40 starts, which were made by docking it at random sites. It then tried 16 changes to the lowest. Another learned potential relaxed 96 more starts. DFT relaxed 3 of the proposed structures.", "known_errors": ["Against 9 binding energies of H, O and small molecules on Ru, Rh and Ir, derived from measurements, the mean absolute error was 0.33 eV (29% of the mean size) in rev-vdW-DF2, 0.49 (43%) in r²SCAN+rVV10, 0.33 (29%) in optB88-vdW and 0.29 (25%) in RPBE. In rev-vdW-DF2, all of them were too strong. RPBE's error is mostly that of NH₃ and two alkanes, which it binds too weakly or not at all. In rev-vdW-DF2, 7 differences between them of over 0.2 eV (0.61 on average) were 25% off, and 100% had the right sign. So rev-vdW-DF2 missed our pass mark (0.2 eV and 25%, with differences under 50% off and 85% right in sign). Trends between faces are barely tested. No measured case had a halogen, a precursor or a large ligand, or was on Mo or a compound.", "A random 75 early fragments were searched again, about three times as hard and from another seed. In rev-vdW-DF2 that found a state over 0.1 eV lower (3% of a mean formation energy) in 6 of them, by at most 0.8 eV. The larger ones among them had had about 50 to 65 starts on PET-MAD, where later ones have 112."], "formation_energy_eV": {"reaction": "CH4(g) + NH3(g) → CH2N* + 2.5 H2(g)", "rev-vdW-DF2": 0.33, "r²SCAN+rVV10": 0.51, "optB88-vdW": 0.3, "RPBE": 1.23, "range": "0.93 eV, 157% of their mean size (0.21 eV without RPBE)", "signs": "agree"}, "in_rev-vdW-DF2": {"bonded": "C to 1 Mo; N to 4 Mo", "bonds_to_the_slab_Å": {"C1–Mo(s)": [2.23], "N4–Mo(s)": [2.13, 2.22, 2.22, 2.58]}, "own_bonds_Å": {"C1–H2": 1.1, "C1–H3": 1.1, "C1–N4": 1.41}, "bader_charge_e": -1.03, "bader_charges_e": {"C1": 0.16, "H2": 0.02, "H3": 0.02, "N4": -1.22}, "work_function_eV": {"clean": 4.15, "with_it": 4.08}, "d_band_centre_of_the_bonded_atoms_when_clean_eV": -0.3, "largest_move_of_a_slab_atom_Å": 0.21, "wavenumbers_cm-1": "222 222 374 380 482 653 855 1093 1103 1431 2958 3039", "poses_and_their_eV_above_it_on_the_structures_mesh": [["C to 1 Mo; N to 4 Mo", 0.0], ["C to 2 Mo; N to 2 Mo", 0.03], ["C to 1 Mo; N to 3 Mo", 0.21]], "structure_Å": "C1 0.00 0.00 1.82; H2 -0.75 0.55 2.40; H3 0.55 -0.76 2.40; N4 0.71 0.71 0.84; Mo(s) -0.58 -0.59 -0.25; Mo(s) 2.35 2.33 -0.31; Mo(s) 2.26 -0.46 -0.24; Mo(s) -0.44 2.26 -0.24"}, "run_times": ["a search for a fragment's poses with the learned potential PET-MAD (112 atoms): 150 s on 16 vCPUs (AMD EPYC).", "relaxations with a learned potential, and not DFT (112 atoms): 14 s on one shared H100.", "rev-vdW-DF2 relaxation of a slab, 4 runs (108 to 112 atoms): 56 to 324 s each on 16 vCPUs (AMD EPYC, Intel Xeon).", "rev-vdW-DF2 single point on a slab, with a search for lower electronic states, 4 runs (108 to 112 atoms): 35 to 473 s each on 16 vCPUs (AMD EPYC, Intel Xeon).", "r²SCAN+rVV10 single point on a slab, with a search for lower electronic states, 2 runs (108 to 112 atoms): 310 to 332 s each on 16 vCPUs (Intel Xeon).", "optB88-vdW single point on a slab, with a search for lower electronic states, 2 runs (108 to 112 atoms): 111 to 247 s each on 16 vCPUs (Intel Xeon).", "RPBE single point on a slab, with a search for lower electronic states, 2 runs (108 to 112 atoms): 85 to 180 s each on 16 vCPUs (AMD EPYC, Intel Xeon).", "rev-vdW-DF2 force constants of an adsorbate by finite differences in the DFT code (112 atoms): 547 s on 16 vCPUs (AMD EPYC)."]}